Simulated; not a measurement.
{"formula": "SrAgSeF", "space_group": "P4/nmm", "property": "lattice thermal conductivity", "of": {"temperature_K": 300}, "method": {"name": "the phonons' Boltzmann equation with three-phonon, four-phonon and isotope scattering, and wave-like tunnelling between branches, on forces from r²SCAN", "program": "The DFT code, phono3py 4.13 and FourPhonon 1.3, with our own scripts for the force constants", "known_error": "In our test of r²SCAN near 300 K on 7 crystals with such strongly damped phonons, it was typically a factor of 1.4 from the measured value, and mostly too low."}, "notes": ["The crystal is taken as perfectly ordered, and any mixing of its elements on one kind of site, as in a solid solution, would usually lower the conductivity, and greatly if their masses differ widely.", "The conductivity is a mean over directions, for the perfect lattice as it is at 0 K, whether or not that survives to this temperature.", "The force constants were fitted to the forces in 90 randomly displaced supercells, with Born charges found by perturbation theory with r²SCAN.", "The strongest bonds set the cubic forces' share, which says little of a loosely held atom.", "The carriers' medians are weighted by the heat that each mode carries, and that of the free path needn't be the product of the other two. These medians follow whichever modes still carry the heat, so more scattering can raise them.", "The carriers' speed along a direction is only its part that way, and the figures that name no direction are of the mean.", "Branches are counted from the lowest at each wavevector.", "The phonons' mesh has 1,183 wavevectors, and a listed mode's share of the heat is that of all its equivalent wavevectors together. The modes nearest Γ also stand for the longer waves that the mesh misses, so their shares, and those of the lowest frequencies, depend on the mesh. The four-phonon rates are sampled at random, so the lifetime and share of a mode that is scattered mostly that way can be far off.", "Tunnelling between branches is in the conductivity, and is left out of the shares of the heat and of the medians.", "Wavevectors q are in the reciprocal axes of the conventional cell.", "The remaining notes are on the crystal's structure and ground state.", "r²SCAN puts Cu's and Ag's filled d levels too high, so such a compound's gap is typically 0.6 to 1.1 eV too narrow, and can close."], "caution": "Some of these results are doubtful; see the notes after them.", "values": {"conductivity_W_per_m_K": 1.2, "conductivity_by_axis_W_per_m_K": {"a": 1.5, "b": 1.5, "c": 0.55}, "isotopically_pure_conductivity_W_per_m_K": 1.2, "conductivity_in_100_nm_grains_W_per_m_K": 1.1, "conductivity_by_axis_within_one_100_nm_grain_W_per_m_K": {"a": 1.4, "b": 1.4, "c": 0.44}, "frequency_below_which_heat_is_carried_in_100_nm_grains_cm-1": {"50%": 89, "90%": 269}, "percent_of_heat_by_the_lowest_three_branches_in_100_nm_grains": 37, "lattice_thermal_diffusivity_mm2_per_s": 0.6, "isochoric_heat_capacity_MJ_per_m3_K": 1.96, "heat_carriers": {"median_free_path_nm": 2.5, "median_speed_km_per_s": 1.7, "median_lifetime_ps": 1.5, "percent_of_heat_capacity_that_carries_half_the_heat": 6.0}, "heat_carriers_along_the_best_direction": {"median_speed_km_per_s": 1.3, "median_lifetime_ps": 1.2, "percent_of_heat_capacity_that_carries_half_the_heat": 4.9}, "heat_carriers_along_the_worst_direction": {"median_speed_km_per_s": 2.1, "median_lifetime_ps": 9.1, "percent_of_heat_capacity_that_carries_half_the_heat": 0.12}, "frequency_below_which_heat_is_carried_cm-1": {"50%": 77, "90%": 262}, "percent_of_heat_by_frequency_cm-1": {"0 to 50": 39, "50 to 100": 21, "100 to 150": 12, "150 to 200": 2, "200 to 250": 12, "250 to 300": 9, "over 300": 5}, "percent_of_heat_by_branch": {"1": 13, "2": 15, "3": 13, "4": 2, "5": 4, "6": 2, "7 to 24": 50}, "modes_that_carry_the_most_heat": [{"branch": 3, "at": "q = (0, 0, 1/7)", "equivalent_wavevectors": 2, "frequency_cm-1": 18, "speed_km_per_s": 3.4, "lifetime_ps": 45, "percent_of_heat": 3.4}, {"branch": 3, "at": "q = (1/13, 0, 0)", "equivalent_wavevectors": 4, "frequency_cm-1": 25, "speed_km_per_s": 3.7, "lifetime_ps": 14, "percent_of_heat": 3.4}, {"branch": 1, "at": "q = (1/13, 0, 1/7)", "equivalent_wavevectors": 8, "frequency_cm-1": 15, "speed_km_per_s": 1.9, "lifetime_ps": 32, "percent_of_heat": 3.1}, {"branch": 2, "at": "q = (1/13, 0, 0)", "equivalent_wavevectors": 4, "frequency_cm-1": 14, "speed_km_per_s": 2.3, "lifetime_ps": 18, "percent_of_heat": 1.6}, {"branch": 3, "at": "q = (1/13, 0, 1/7)", "equivalent_wavevectors": 8, "frequency_cm-1": 31, "speed_km_per_s": 3.1, "lifetime_ps": 4.8, "percent_of_heat": 1.3}, {"branch": 1, "at": "q = (1/13, 1/13, 1/7)", "equivalent_wavevectors": 8, "frequency_cm-1": 20, "speed_km_per_s": 2.0, "lifetime_ps": 13, "percent_of_heat": 1.3}, {"branch": 1, "at": "q = (1/13, 0, 0)", "equivalent_wavevectors": 4, "frequency_cm-1": 13, "speed_km_per_s": 2.0, "lifetime_ps": 18, "percent_of_heat": 1.3}, {"branch": 2, "at": "q = (2/13, 1/13, 1/7)", "equivalent_wavevectors": 16, "frequency_cm-1": 31, "speed_km_per_s": 2.1, "lifetime_ps": 6.4, "percent_of_heat": 1.2}], "heat_capacity_weighted_anharmonic_linewidth_percent_of_frequency": 6.8, "cubic_forces_at_classical_thermal_displacements_percent_of_harmonic": 24, "four_phonon_percent_of_heat_carrying_phonons_scattering": 22, "tunnelling_percent_of_conductivity": 14}, "structure": {"origin_choice": 2, "cell": {"a": 4.159, "c": 9.329}, "sites": [["Ag", "2a", 0.75, 0.25, 0], ["Sr", "2c", 0.25, 0.25, 0.3523], ["Se", "2c", 0.25, 0.25, 0.8025], ["F", "2b", 0.75, 0.25, 0.5]], "relaxed_in": "r²SCAN", "starting_structure": "a calculated one, made by putting other elements into a structure from the Materials Project or the Crystallography Open Database and relaxing it with the learned potential PET-OMat"}, "ground_state": {"method": "r²SCAN", "program": "dft", "energy_above_hull_meV_per_atom": 0, "magnetic_order": "none"}, "notes_on_the_results": {"notes": ["The conductivity would be 28% higher without four-phonon scattering, and 1% lower in the relaxation-time approximation.", "Our own correction for the longest sound waves, which phono3py's mesh samples poorly, gives 6% of the conductivity.", "The grains' walls are taken to scatter every phonon. The conductivity in grains includes 0.17 W/(m K) of tunnelling, which was calculated again with the walls' scattering added to the modes' widths. The values by axis within one grain include tunnelling.", "Tunnelling isn't calculated again for the mean values without four-phonon scattering and with one isotope of each element, but is held at 0.17 W/(m K).", "By the fitted force constants, the lowest optical mode at Γ is 43 cm⁻¹, moving the atoms mostly perpendicular to c, with 62% of its kinetic energy on Ag and 25% on Sr; and the lowest mode of the waves that double the cell, at Z, is 28 cm⁻¹, moving the atoms mostly perpendicular to c, with 90% of its kinetic energy on Ag. Under 40 cm⁻¹ the fit can be off by tens of cm⁻¹, and can hide a weak instability. A mode can be low because its atoms are heavy, so these shares needn't show which atom is held most loosely.", "At 300 K its phonons are strongly damped. Heat then also shifts their frequencies, which is left out, and can change the value by a third or more.", "A separate calculation of its harmonic spectrum, by frozen waves, found no imaginary mode at its own wavevectors."]}, "run_times": {"this_property": ["Drawing of randomly displaced supercells: 1 s on 4 vCPUs (AMD EPYC).", "r²SCAN single point, 84 runs: from 19 s (24 atoms, 12 k-points) to 61 s (40 atoms, 2×2×2 k-mesh) on 4 vCPUs (AMD EPYC), summing to 48 min.", "r²SCAN single point, 10 runs: from 14 s (40 atoms, 12 k-points) to 31 s (40 atoms, 3×3×3 k-mesh) on 16 vCPUs (AMD EPYC), summing to 3.0 min.", "r²SCAN DFPT permittivity and Born charges with their ground state (8 atoms, 100 k-points, further k-points of its own for the field's response): 81 s on 4 vCPUs (AMD EPYC).", "phono3py and FourPhonon, phonon Boltzmann transport with three-phonon scattering and randomly sampled four-phonon processes, after a fit of force constants to given forces (8 atoms, 1,183 three-phonon q-points): 2.5 min on 16 vCPUs (Intel Xeon).", "Together these used 4.8 vCPU-hours."]}}